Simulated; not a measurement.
{"property": "binding of a point defect to a dislocation", "host": "BAs", "host_structure": "zinc-blende", "dislocation": "30° Shockley partial", "burgers_vector": "1/6⟨112⟩, 1.95 Å long", "line": "⟨110⟩", "glide_plane": "{111}", "core": "As core", "form": "glide set, with its core atoms paired along the line", "defect": "As vacancy", "series": ["Substitutes for As, and its vacancy, at the 30° Shockley partial (As core) in BAs, by defect", "As vacancy at the dislocations of BAs, by dislocation"], "definition": "The defect's energy in the perfect crystal less that at its best place found at the core, each over the same cell without it, so that a positive value means attraction. The defect is defined by the atoms added and removed, and may take any shape. The main value has the Fermi level at the middle of each method's own gap, and on each side the charge that HSE06 makes stable there, among those found. The cores' own bands keep their filling.", "cell": "A periodic cell of 576 atoms, 13.5 Å long along the line, has two straight dislocations of opposite sign, joined by a ribbon of intrinsic stacking fault. Each lies 16 Å from the nearest other, and the cell was strained to cancel its mean stress, except along the line. The two cores are chemically unlike, and can carry opposite charges, which shifts each one's electrostatic potential. One dislocation takes the defect.", "method": "Plane-wave PAW DFT in our DFT code, at 0 K, with no vibrations or spin–orbit coupling. Every run has a cutoff of 330 eV (the middle of its fade, and below the program's default for many elements), with our DFT code's larger frozen core for As, and Gaussian smearing of 0.01 eV. r²SCAN relaxed the structures, at its own lattice. The values in HSE06 and a dielectric-dependent r²SCAN hybrid (10.7% exact exchange, which is 1/ε∞ in r²SCAN) are single points on those. Each supercell's energy follows our DFT code's search for lower electronic states, magnetic ones included. The reference is a perfect supercell of 576 atoms with the same length along the line. Forces are under 0.02 eV/Å, at the k-point (¼, ¼, ¼). Charged cells have Kumagai and Oba's correction, with r²SCAN's static permittivity (a mean of 9.4), and the two cells are aligned by the potential at the atoms farthest from the cores. A charge counts only where our own test finds its carriers bound to the defect, and not spread through the cell or along a core. A carrier that only a hybrid's own relaxation would trap is missed.", "search": "At the core the learned potential PET-MAD made 62 relaxations, from unlike sites and from random leaps. At each charge of the main search another learned potential relaxed 42 starts. In 156 more in all, a neighbour had filled the vacancy. DFT relaxed 44 structures: the lowest of those and some sites picked for their strain or bonding, and at other charges its own lowest and some with a bond opened. The perfect crystal was searched likewise, with 14 in DFT.", "known_errors": "This kind of calculation missed its small check against measurements. In Si, r²SCAN binds neutral O 44% and neutral B 90% more strongly than measured, and neutral Au 53% more weakly, though measurements average over sites. A weaker check of sites, mostly against images of nitride alloys, passed with 9 of 10: in eight cases in GaN, AlN and diamond (four from one experiment) r²SCAN puts the solute on the observed side of the core, as its size alone would, and in GaN it picks the dislocation that gathers more Al, but not the one that gathers more Mg. Binding energies in other hosts, and the charge levels, are unchecked. In 15 repeats, a cell with 1.8 times the atoms changed r²SCAN's binding by 0.025 eV (3%) on average, and by up to 0.08 eV (20%) for a charged dopant in GaAs. In 5, a longer line changed it by 0.016 eV (1%) on average. In 29 random cases, two searches from different seeds, one twice as wide and neither with exchanges of atoms, gave main values within 0.05 eV in 25. For a vacancy and an interstitial in SiC they differed by 0.6 and 0.7 eV (19 and 66%). In 6 cases the energy at some charge differed by over 0.1 eV, so the other charges and the levels are less sure. On 67 bindings in 14 semiconductors, r²SCAN in VASP differed by 0.024 eV (2%) on average, and at most by 0.18 eV (43%), for Cu in InP. That leaves out five in which VASP ended in another spin state, and those in which it gave no value. In 58 tests of r²SCAN, PBEsol and RPBE on small cells, these settings gave forces within 0.5% of those at 600 eV with the default cores.", "doubts": ["A charged defect's binding here includes the electrostatic potential of a charged line, which depends on the distance to the other core, and in a real crystal on its screening.", "Some of these results are doubtful; see the notes after them."], "charge": {"at_the_core": -2, "in_the_perfect_crystal": -1}, "binding_energy_eV": {"r²SCAN": 1.65, "HSE06": 1.72, "dielectric-dependent r²SCAN hybrid": 1.73}, "agreement": "All find attraction. They span 0.08 eV, or 5% of their mean size.", "by_charge": {"+3": {"r²SCAN at the core": "not calculated", "r²SCAN in the perfect crystal": "leaves holes in a band"}, "+1": {"r²SCAN at the core": "leaves holes in a band", "r²SCAN in the perfect crystal": "3 As + 1 B at 2.05–2.53 Å from the defect's middle, 0.0 μB"}, "0": {"r²SCAN at the core": "1 B + 3 As at 1.98–2.24 Å from the defect's middle, 1.0 μB, and metastable, as freeing carriers to a band gains 1.37 eV", "r²SCAN in the perfect crystal": "3 As + 1 B at 2.04–2.53 Å from the defect's middle, 1.0 μB"}, "−1": {"r²SCAN at the core": "3 As + 1 B at 1.98–2.56 Å from the defect's middle, 0.0 μB", "r²SCAN in the perfect crystal": "3 As + 1 B at 2.03–2.53 Å from the defect's middle, 2.0 μB", "binding_eV": {"r²SCAN": 1.5, "HSE06": 1.56}}, "−2": {"r²SCAN at the core": "3 As + 1 B at 2.00–2.54 Å from the defect's middle, 1.0 μB", "r²SCAN in the perfect crystal": "3 As + 1 B at 1.99–2.52 Å from the defect's middle, 1.0 μB", "binding_eV": {"r²SCAN": 1.78, "HSE06": 1.92}}, "−3": {"r²SCAN at the core": "3 As + 1 B at 1.99–2.49 Å from the defect's middle, 0.0 μB, but not stable while the clean core is neutral, so the core itself may hold these carriers", "r²SCAN in the perfect crystal": "3 As + 1 B at 1.97–2.51 Å from the defect's middle, 0.0 μB"}}, "charge_levels": {"about": "Transitions between the charges that count, in eV above the perfect crystal's valence edge, so with no shallow, hydrogen-like ones. HSE06 has only the charges that r²SCAN makes stable, or nearly so, in or near its gap, at the core or in the crystal. The core's are given only within the window in which the clean core stays neutral, as judged by the clean array's bands and by opening a bond to trap two carriers.", "r²SCAN": {"crystal's_gap": 1.4, "in_the_perfect_crystal": {"+1/0": 0.02, "0/−1": 0.21, "−1/−2": 0.83, "−2/−3": 1.25}, "window": [0.11, 0.7], "at_the_core": {"−1/−2": 0.56}, "binding_eV_with_the_Fermi_level_at_the_window's_ends": [1.4, 1.65]}, "HSE06": {"crystal's_gap": 1.84, "in_the_perfect_crystal": {"+1/0": 0.04, "0/−1": 0.3, "−1/−2": 1.12, "−2/−3": 1.53}, "window": [0.12, 1.16], "at_the_core": {"−1/−2": 0.76}, "binding_eV_with_the_Fermi_level_at_the_window's_ends": [1.38, 1.92]}}, "structures_in_r²SCAN": {"about": "Of the main states. Atoms are given in Å from the middle of the defect, with z along the line, and at the core y normal to {111}. The crystal's nearest neighbours are 2.07 Å apart.", "clean_core": {"period_ang": 6.77, "in_6.77_ang_of_line": {"rings_of_3_4_5_or_7_atoms": {"5": 3}, "atoms_without_their_four_usual_neighbours": {"As bonded to 1 As and 3 B": 2}}, "shortest_and_longest_bonds_ang": {"B–As": [2.01, 2.19], "As–As": [2.6, 2.6]}, "least_and_greatest_bond_angle_deg": [93, 125]}, "at_the_core": {"ang_from_the_core's_middle": 1.8, "side": "level with its middle", "nearest_atoms": "3 As + 1 B at 2.00–2.54 Å from the defect's middle", "moment_added_to_the_cell_muB": 1.0, "charge_correction_eV": 0.36, "shape": "An atom of the other element has filled the vacancy, which leaves an antisite and a vacancy of that element.", "atoms": ["As -1.02 -0.56 1.63", "As -1.00 -0.73 -1.65", "As 0.22 2.03 0.47", "B 2.04 -1.08 -1.08", "B -0.77 2.76 -1.28", "B 1.70 -2.64 -0.47", "B -1.14 -2.68 1.50", "B -2.92 0.03 -1.61", "B -0.09 0.01 -3.34", "B 3.34 -0.06 -0.70", "B -0.16 0.08 3.41", "As -0.21 -3.42 -0.26", "B -2.95 0.08 1.76", "B -1.19 -2.77 -1.91", "B 2.20 2.76 0.67", "B -0.79 2.88 2.04", "As 0.17 2.07 -3.01"]}, "in_the_perfect_crystal": {"nearest_atoms": "3 As + 1 B at 2.03–2.53 Å from the defect's middle", "moment_added_to_the_cell_muB": 2.0, "charge_correction_eV": 0.1, "shape": "An atom of the other element has filled the vacancy, which leaves an antisite and a vacancy of that element.", "atoms": ["As -0.01 2.03 0.01", "As -1.92 -0.67 0.01", "As 0.95 -0.67 1.67", "B 1.19 -0.84 -2.06", "B 0.12 -0.09 -3.23", "B 1.00 -2.55 -1.72", "B 2.73 -0.09 -1.72", "B -0.96 2.74 -1.68", "B 1.94 2.74 0.00", "B -2.91 -0.01 -1.68", "B 2.91 0.00 1.68", "B 0.97 -2.74 1.68", "B -1.94 -2.74 0.00", "B -0.97 2.75 1.69", "B -2.92 0.00 1.69", "B 0.00 0.00 3.38"]}}, "notes_on_the_results": {"doubts": ["Atoms over two bonds from the defect moved by up to 0.8 Å, so the core has shifted or been rebuilt, and the value holds for one defect in each 14 Å of line.", "In r²SCAN the clean cell would itself take up charge at that Fermi level, so the neutral line isn't the true reference there."]}, "run_times": ["r²SCAN relaxation of the host alone in the dipole's cell, with a search for lower electronic states, in our DFT code (576 atoms): 33 s on one H100.", "a search of a defect's sites and shapes, with the learned potential PET-MAD, 2 runs (576 atoms): 217 to 375 s each on 16 vCPUs (AMD EPYC, Intel Xeon).", "r²SCAN relaxation of the defect in the dipole's cell, with a search for lower electronic states, in our DFT code, 44 runs (575 atoms): 21 to 147 s each on one H100.", "relaxations with a learned potential, and not DFT, 23 runs (575 atoms): 3 to 18 s each on one shared H100.", "HSE06 single point of the defect in the dipole's cell, with a search for lower electronic states, in our DFT code, 3 runs (575 atoms): 36 to 37 s each on one H100.", "HSE06 single point of the host alone in the dipole's cell, with a search for lower electronic states, in our DFT code (576 atoms): 39 s on one H100.", "r²SCAN relaxation of carriers that the clean core traps, in the dipole's cell, with a search for lower electronic states, in our DFT code, 2 runs (576 atoms): 25 to 28 s each on one H100.", "HSE06 single point of carriers that the clean core traps, in the dipole's cell, with a search for lower electronic states, in our DFT code (576 atoms): 38 s on one H100.", "dielectric-dependent r²SCAN hybrid single point of the defect in the dipole's cell, with a search for lower electronic states, in our DFT code (575 atoms): 44 s on one H100.", "dielectric-dependent r²SCAN hybrid single point of the host alone in the dipole's cell, with a search for lower electronic states, in our DFT code (576 atoms): 48 s on one H100.", "r²SCAN relaxation of the host alone in the perfect supercell, with a search for lower electronic states, in our DFT code (576 atoms): 20 s on one H100.", "r²SCAN relaxation of the defect in the perfect supercell, with a search for lower electronic states, in our DFT code, 14 runs (575 atoms): 21 to 139 s each on one H100.", "HSE06 single point of the defect in the perfect supercell, with a search for lower electronic states, in our DFT code, 5 runs (575 atoms): 35 to 46 s each on one H100.", "HSE06 single point of the host alone in the perfect supercell, with a search for lower electronic states, in our DFT code (576 atoms): 38 s on one H100.", "dielectric-dependent r²SCAN hybrid single point of the defect in the perfect supercell, with a search for lower electronic states, in our DFT code (575 atoms): 44 s on one H100.", "dielectric-dependent r²SCAN hybrid single point of the host alone in the perfect supercell, with a search for lower electronic states, in our DFT code (576 atoms): 47 s on one H100."]}